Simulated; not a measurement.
{"formula": "PtSe2", "space_group": "Pnma", "property": "refractive index and optical absorption", "method": {"name": "r²SCAN by independent particles, moved to HSE06's gap, without excitons, local fields, phonons or spin–orbit coupling", "program": "dft", "known_error": "In our tests on 54 crystals with direct gaps over 1.2 eV, it missed the refractive index measured below the gap by 3% on average, while Abbe numbers were about a quarter too high, and absorption near the edge was often only half the measured."}, "notes": ["If p, d or f levels of Pt form a band edge, spin–orbit coupling mixes them, which can brighten a weak or forbidden transition, though not one that parity forbids.", "The onsets share the error of HSE06's gap. In our tests on nine compounds of Pd, Pt or Ir without moments, none an oxide, fluoride or chloride, HSE06 missed the measured gap by 0.3 eV on average, either way.", "Coordinates of k are in the reciprocal axes of the conventional cell."], "caution": "Some of these results are doubtful; see the notes after them.", "values": {"refractive_index_at_long_wavelengths": 4.55, "electronic_permittivity": 20.7, "refractive_index_at_589_nm": 4.8, "refractive_index_at_589_nm_by_polarisation": {"along a": 4.68, "along b": 5.17, "along c": 4.54}, "birefringence_at_long_wavelengths": 0.494, "birefringence_at_589_nm": 0.635, "abbe_number": null, "onset_of_direct_absorption_at_1_per_μm_eV": 0.89, "onset_above_band_gap_eV": 0.57, "onset_of_direct_absorption_at_10_per_μm_eV": 0.99, "direct_absorption_at_589_nm_per_μm": 47, "efficiency_of_an_ideal_solar_cell_0.5_μm_thick_by_direct_absorption_percent": 4.2}, "structure": {"cell": {"a": 11.393, "b": 3.733, "c": 6.101}, "sites": [["Pt", "4c", 0.1368, 0.25, 0.0775], ["Se", "4c", 0.2313, 0.25, 0.4553], ["Se", "4c", 0.4892, 0.25, 0.7285]], "relaxed_in": "r²SCAN", "starting_structure": "a calculated one from the Alexandria database"}, "ground_state": {"method": "r²SCAN", "program": "dft", "energy_above_hull_meV_per_atom": 88, "magnetic_order": "none"}, "notes_on_the_results": {"notes": ["Every transition is moved up by 0.36 eV, which makes the least direct gap 0.89 eV, as in HSE06. The band gap in HSE06 is 0.32 eV, and without phonons nothing is absorbed between the two.", "The transition across r²SCAN's least direct gap, at a point near k = (0, 0.22, 0.16), is weak: its Kane energy 2|p|²/m is 0.09 eV, as a mean over polarisations (0.28 along a, 0.00 along b and 0.00 along c). The first transition at that point whose mean Kane energy is 1 eV or more lies 1.37 eV higher. But absorption is strong just above that gap, so the transition across the least direct gap doesn't describe the edge.", "The polarisations' onsets lie close together: their spread, from where one reaches 1 per μm to where all do, is 0.04 eV.", "Up to 8 eV, the mean ε₂, smoothed by 0.1 eV, has peaks of 25 at 2.5 eV and 6.9 at 7.2 eV.", "Light of 589 nm lies above the direct gap, so the index there is the real part of a complex one, which we haven't tested and which can change fast with the wavelength. The mean index doesn't rise from 656 nm to 486, where it is 4.86 and 4.29, so it has no Abbe number.", "Sunlight (AM1.5G) offers 68.7 mA/cm² above the band gap of 0.32 eV, of which a film 500 nm thick on a mirror, with no reflection at its front, absorbs 52.0 by direct transitions. With only the radiative loss of a perfect absorber with that gap, a film's efficiency would be 4.2%.", "Spin–orbit coupling, which is left out, narrows the band gap by 0.12 eV, but hardly changes the least direct one. A solar cell's efficiency could be far from this one.", "The remaining notes are on the crystal's structure and ground state.", "The crystal lies 88 meV per atom above another structure of this formula, a measured one (COD 1539198) in space group P-3m1.", "In r²SCAN, a gap as narrow as this crystal's is often half the real one, or less.", "Spin–orbit coupling takes the ground state's density of states at the Fermi level from 0.00 to 0.04 per eV per atom."]}, "run_times": {"this_property": ["HSE06 single point with band energies, 6 runs (12 atoms, 64 k-points): from 39 s (bands at 4 k-points) to 73 s (bands at 17 k-points) on 16 vCPUs (AMD EPYC), summing to 4.9 min.", "HSE06 single point (12 atoms, 64 k-points): 29 s on 16 vCPUs (AMD EPYC).", "r²SCAN single point with independent-particle optics (12 atoms, 240 k-points, 120-point k-mesh for the optics, 170 bands, k·p interpolation between the k-points): 89 s on 4 vCPUs (AMD EPYC).", "r²SCAN single point with independent-particle optics (12 atoms, 240 k-points, 1 k-point for the optics, 38 empty bands): 44 s on 4 vCPUs (AMD EPYC).", "Together these used 96 vCPU-minutes."]}}